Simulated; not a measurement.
{"material": "A free film of rutile (P4₂/mnm) SnO2 with (110) faces, 4 layers of cations thick, in a 2×1 cell, at its crystal's own lattice, with 2 × (O added as a peroxide) on each face of the cell", "series": ["A free film of rutile (P4₂/mnm) SnO2 with (110) faces, 4 layers of cations thick, in a 2×1 cell, at its crystal's own lattice, with both faces ended alike. What changes is the ending.", "A free film of a compound in the phase rutile (P4₂/mnm) with (110) faces, 4 layers of cations thick, in a 2×1 cell, at its crystal's own lattice, with 2 × (O added as a peroxide) on each face of the cell. What changes is the compound."], "method": "Plane-wave PAW DFT in VASP 6.6.1, with static nuclei and a 600 eV cutoff, on a neutral periodic film of Sn16O36 with 14 Å of vacuum and a dipole correction. It was cut from the crystal's r²SCAN+rVV10 structure (indexed on a cell of 4.748, 4.748 and 3.201 Å at 90.0°, 90.0° and 90.0°), with a face of 6.401 × 6.715 Å at 90.0°. Energies are on a 2×2 k-mesh that is shifted off Γ. Levels are on a 3×4 one with Γ, which can miss a band's edge, and so are HSE06's energies, as differences from r²SCAN+rVV10's. One-shot HSE06 is HSE06's energy and levels on r²SCAN+rVV10's orbitals, without self-consistency. There is no vibrational energy, substrate or electrode. The learned potential PET-MAD, with an electrostatic term of ours, relaxed 399 arrangements of a face on 1 cut of the crystal, with the inside held, and then 48 whole films. It also relaxed 3 starts made from the forms that like films take at another thickness or strain, in a smaller cell or in a like compound. With steps from PET-MAD, r²SCAN+rVV10 relaxed 3 structures, and this is the lowest that keeps the phase. The others ended +0.00 and +0.04 eV from it. No larger cell was searched, and no other phase unless this film or a like one fell into it. Its cations were cut only as they can be in the face's smallest cell. Every atom was free, with no symmetry. The other functionals' values are single points on that structure and on its crystal's. By our own marks, a film keeps its phase if at most a twentieth of its middle layers' bonds break, as few are new, and as vectors they lie within 0.35 Å of the crystal's on average. A bond that moves by over 1.2 Å counts as broken.", "known_errors": ["We have no measured energy for this sort of ending.", "The crystals' ionisation energies in HSE06, one-shot or self-consistent, against 9 from photoemission on oxides and GaN: 7% off on average (our mark is 10%), and 3 are too large in size; the changes between them are 71% off (mark 50%), and 24 of 27 go the right way. This missed our marks.", "A search with twice the effort, from another seed, found a lower form, by over 0.02 J/m², in 3 of 34 films with an ending or moved ions that keep their phase. The largest gain was 0.09 J/m², or 8% of their mean surface energy.", "The records give the forms so found, but a film with no such start may have missed as much.", "In PBEsol, Quantum ESPRESSO's energies for each area differ from VASP's by 1.1% on average, in 82 of our bare films.", "On average over the 16 of our bare SnO2 films that had both, one-shot HSE06 differs from self-consistent HSE06 by 1.1% in the energy for each area, +0.05 eV (+0.6%) in the ionisation energy and +0.01 eV (+0.5%) in the gap."], "thickness_at_the_crystal's_density_nm": 1.34, "r²SCAN+rVV10_phase": "Of the 60 bonds that its middle has as cut, it has broken 0, and it has made 0 new. As vectors they lie 0.16 Å from the crystal's. The coordination there is 6.0. So it keeps its phase.", "energies": {"about": "The film's energy over that of its crystal and the gases, for the area of its two faces, so it's their mean. The cell takes up 2 O2, as free molecules at 0 K.", "surface_energy_J_per_m2": {"r²SCAN+rVV10": 2.059, "r²SCAN": 1.942, "PBEsol": 1.624, "LDA": 1.635, "one-shot HSE06": 1.991, "spread_as_percent_of_the_main_value": 21}, "the_compound's_usual_phase": "rutile (P4₂/mnm)", "the_film's_energy_over_that_phase's_crystal_and_the_gases_meV_per_cation": {"r²SCAN+rVV10": 690.5, "r²SCAN": 651.0, "PBEsol": 544.7, "LDA": 548.3, "one-shot HSE06": 667.7}, "coverage": "4.65 × (O added as a peroxide) per nm²", "energy_of_the_change_from_the_bare_film_eV": {"for": "each (O added as a peroxide)", "r²SCAN+rVV10": 0.729, "r²SCAN": 0.855, "PBEsol": 0.654, "LDA": 0.388, "one-shot HSE06": 1.041, "methods_agree_on_the_sign": "yes"}}, "r²SCAN+rVV10_stress": {"about": "The film's stress beyond its crystal's, as the mean of its two faces. It's positive where a face would shrink, and x is along the cell's first axis.", "surface_stress_N_per_m": {"xx": 0.23, "yy": 6.23, "xy": 0.0}}, "levels_eV": {"the_top's_vacuum_over_the_bottom's": {"r²SCAN+rVV10": 0.0, "r²SCAN": 0.0, "PBEsol": 0.0, "LDA": 0.0}, "about_the_edges": "Against the vacuum beside each face. The film's own edges are its last filled and first empty levels, wherever in the film they lie. The crystal's edges are those of the bulk, placed by the mean potential at the middle layers' cations, so they leave out surface states and confinement.", "the_film's_own_edges": {"r²SCAN+rVV10": {"top": {"ionisation_energy": 7.39, "electron_affinity": 6.69}, "bottom": {"ionisation_energy": 7.39, "electron_affinity": 6.69}, "gap": 0.7}, "one-shot HSE06": {"top": {"ionisation_energy": 8.3, "electron_affinity": 6.48}, "bottom": {"ionisation_energy": 8.3, "electron_affinity": 6.48}, "gap": 1.82}}, "the_crystal's_edges": {"r²SCAN+rVV10": {"top": {"ionisation_energy": 8.54, "electron_affinity": 6.76}, "bottom": {"ionisation_energy": 8.54, "electron_affinity": 6.76}, "gap": 1.78}, "one-shot HSE06": {"top": {"ionisation_energy": 9.41, "electron_affinity": 6.55}, "bottom": {"ionisation_energy": 9.41, "electron_affinity": 6.55}, "gap": 2.87}}, "change_in_the_crystal's_ionisation_energy_from_the_bare_film_as_the_faces'_mean": {"r²SCAN+rVV10": 0.22, "one-shot HSE06": 0.22, "methods_agree_on_the_sign": "yes"}, "a_triplet's_energy_over_this_state_in_r²SCAN+rVV10": "about 1.7. "}, "r²SCAN+rVV10_structure": {"about": "Coordinations are Hoppe's effective ones, with their weighted bond lengths. An anion's charge is Bader's, with its hydrogens'. A face's anions are those down to 1.2 Å under its outer layer of cations.", "space_group_within_0.05_A": "P2/m", "its_cut_leaves_two_like_faces": true, "the_crystal": {"coordination": 6.0, "bond_A": 2.061, "bader_charge_e": 2.61, "anions": ["8 O on 3 cations at 2.06 Å, -1.30 e"]}, "layers_of_cations_from_the_top": {"coordination": [5.9, 6.0, 6.0, 5.9], "bond_A": [2.097, 2.065, 2.065, 2.097], "bader_charge_e": [2.51, 2.6, 2.6, 2.51]}, "spacings_between_them_A": [3.334, 3.358, 3.334], "their_changes_from_the_crystal's_percent": [-0.7, 0.0, -0.7], "each_face's_anions_and_any_foreign_ones_inside": {"top": ["4 O on 3 cations at 2.11 Å, -1.27 e", "2 O of a peroxide on 1 cation at 2.12 Å, -0.52 e", "2 O of a peroxide on 2 cations at 2.14 Å, -0.70 e"], "bottom": ["4 O on 3 cations at 2.11 Å, -1.27 e", "2 O of a peroxide on 1 cation at 2.12 Å, -0.52 e", "2 O of a peroxide on 2 cations at 2.14 Å, -0.70 e"]}, "cell_A": [[6.401, 0.0, 0.0], [0.0, 6.715, 0.0], [0.0, 0.0, 27.5]], "fractional_positions": {"O": "0.4998 0.7109 0.7450; 0.9998 0.7109 0.7450; 0.9999 0.9205 0.7295; 0.4999 0.9205 0.7295; 0.2499 0.3173 0.6958; 0.7499 0.3173 0.6958; 0.2499 0.7031 0.6642; 0.7499 0.7031 0.6642; 0.9999 0.0400 0.6359; 0.4999 0.0400 0.6359; 0.4999 0.4724 0.6088; 0.9999 0.4724 0.6088; 0.2500 0.8087 0.5635; 0.7500 0.8087 0.5635; 0.2500 0.1945 0.5569; 0.7500 0.1945 0.5569; 0.0000 0.5129 0.5146; 0.5000 0.5129 0.5146; 0.0000 0.9875 0.4854; 0.5000 0.9875 0.4854; 0.2500 0.3059 0.4431; 0.7500 0.3059 0.4431; 0.2500 0.6917 0.4365; 0.7500 0.6917 0.4364; 0.5000 0.0280 0.3912; 0.0000 0.0280 0.3912; 0.5000 0.4604 0.3641; 0.0000 0.4604 0.3641; 0.7500 0.7972 0.3358; 0.2500 0.7972 0.3358; 0.7500 0.1830 0.3042; 0.2500 0.1830 0.3042; 0.0000 0.5799 0.2705; 0.5000 0.5799 0.2705; 0.0001 0.7894 0.2550; 0.5001 0.7894 0.2550", "Sn": "0.9999 0.5239 0.6830; 0.4999 0.5239 0.6830; 0.2499 0.0008 0.6815; 0.7499 0.0008 0.6815; 0.2500 0.5010 0.5622; 0.7500 0.5010 0.5622; 0.0000 0.0036 0.5599; 0.5000 0.0036 0.5599; 0.0000 0.4969 0.4401; 0.5000 0.4969 0.4401; 0.2500 0.9994 0.4378; 0.7500 0.9994 0.4378; 0.7500 0.4996 0.3185; 0.2500 0.4996 0.3185; 0.0000 0.9764 0.3170; 0.5000 0.9764 0.3170"}}, "run_times": ["a crystal's r²SCAN+rVV10 relaxation in VASP, with steps from PET-MAD, 2 runs (6 to 12 atoms): 398 to 861 s each on 16 vCPUs (AMD EPYC).", "a search of the faces with the learned potential PET-MAD, 5 runs (24 to 52 atoms): 132 to 418 s each on 16 vCPUs (AMD EPYC, Intel Xeon).", "a film's r²SCAN+rVV10 relaxation in VASP, with steps from PET-MAD, 4 runs (24 to 52 atoms): 646 to 2,005 s each on 16 vCPUs (AMD EPYC, Intel Xeon).", "relaxations with the learned potential PET-MAD, 2 runs (52 atoms): 21 to 34 s each on 8 vCPUs (AMD EPYC).", "a film's single points in VASP, in r²SCAN+rVV10, r²SCAN, PBEsol and the LDA, with Bader's charges by critic2, 2 runs (24 to 52 atoms): 675 to 1,973 s each on 16 vCPUs (AMD EPYC).", "a film's r²SCAN+rVV10 single point in VASP, as a triplet (52 atoms): 1,497 s on 16 vCPUs (Intel Xeon).", "a film's one-shot HSE06 single point in VASP, after one in r²SCAN+rVV10 (52 atoms): 2,108 s on 32 vCPUs (AMD EPYC).", "a crystal's single points in VASP, in r²SCAN+rVV10, r²SCAN, PBEsol and the LDA, with Bader's charges by critic2, 2 runs (6 to 12 atoms): 240 to 449 s each on 8 vCPUs (AMD EPYC).", "a crystal's one-shot HSE06 single point in VASP, after one in r²SCAN+rVV10, 3 runs (6 to 12 atoms): 343 to 900 s each on 16 vCPUs (AMD EPYC, Intel Xeon).", "a crystal's single points in VASP, in r²SCAN+rVV10, r²SCAN, PBEsol and the LDA, with Bader's charges by critic2 (6 atoms): 265 s on 16 vCPUs (Intel Xeon).", "a film's one-shot HSE06 single point in VASP, after one in r²SCAN+rVV10 (24 atoms): 1,050 s on 16 vCPUs (Intel Xeon).", "a molecule's r²SCAN+rVV10 relaxation in VASP, with steps from PET-MAD, and its single points in the other functionals (2 atoms): 832 s on 16 vCPUs (AMD EPYC)."]}